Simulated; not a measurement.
{"formula": "Sr2IrPtN", "space_group": "P4/mmm", "property": "orbital make-up of the electronic states", "method": {"name": "r²SCAN, with Löwdin's projections of the states", "program": "our DFT code", "known_error": "In our tests on 61 crystals, our DFT code and VASP agreed within 0.05 eV on a centre and 1 point on a share nine times in ten, but another choice of orbitals often changes a share by 10 to 60% of itself, and typically moves a centre by 0.1 eV, or by 0.3 for an early metal's d and 0.7 for a metal's p."}, "notes": ["Our DFT code projects the states on free atoms' orbitals, made orthogonal by Löwdin's method, and our own script averages over energy, so counts and shares are approximate.", "A shell's centre is the mean energy of the middle 80% of its filled states, over all its element's atoms, and its marks are the means around their 10% and 90% points. Its count includes its share of the bonds, so a formally empty shell has one too.", "What a shell has below the lowest energy that is counted, as in the 2s bands of N, O and F, is left out, so its count can be short.", "Energies are from the Fermi level, and states are counted down to −12 eV. A shell may have gaps between its marks, so its centre is a mean and needn't be a level. Weight in a distant band can pull a mark far out, and the centre too.", "Densities of states are of both spins, and are converged to about 5%, except beside narrow peaks and in dips. Those at the Fermi level are averaged over about 0.1 eV, so beside a steep edge they take in its tail.", "The rest of the states lies in shells that aren't named, such as most elements' outer s, or in no orbital, as between the atoms. Most metals' empty p shells aren't projected on, so their neighbours' counts and shares take in part of that weight.", "The empty d shell of Sr is projected on for the shares, and not for the counts.", "The d shell of Sr is wide enough to take in part of the neighbours' states, so its weight at the Fermi level can be too high.", "These states are calculated without spin–orbit coupling, which would split Ir 5d and Pt 5d."], "values": {"filled_shells": {"Ir 5d": {"electrons_per_atom": 7.7, "centre_eV": -2.63, "lower_mark_eV": -5.9, "upper_mark_eV": -1.0}, "Pt 5d": {"electrons_per_atom": 9.6, "centre_eV": -1.6, "lower_mark_eV": -2.3, "upper_mark_eV": -0.9}, "N 2p": {"electrons_per_atom": 4.2, "centre_eV": -4.96, "lower_mark_eV": -7.5, "upper_mark_eV": -2.1}}, "states_at_the_fermi_level_per_eV_per_atom": 0.19, "mean_states_per_eV_per_atom_in_ranges_from_the_fermi_level": {"−1.5 to 0 eV": 0.9, "−0.3 to 0 eV": 0.28, "0 to 0.3 eV": 0.17, "0 to 1.5 eV": 0.27}, "shares_at_the_fermi_level_percent": {"Ir 5d": 41, "N 2p": 22, "Sr 4d": 17, "Pt 5d": 11, "the rest": 10}, "states_at_the_fermi_level_per_eV_per_atom_of_its_element": {"Sr 4d": 0.08, "Ir 5d": 0.4, "Pt 5d": 0.11, "N 2p": 0.21}}, "structure": {"cell": {"a": 5.383, "c": 3.716}, "sites": [["Sr", "2e", 0, 0.5, 0.5], ["Ir", "1a", 0, 0, 0], ["Pt", "1c", 0.5, 0.5, 0], ["N", "1b", 0, 0, 0.5]], "relaxed_in": "r²SCAN", "starting_structure": "a calculated one from the Alexandria database"}, "ground_state": {"method": "r²SCAN", "program": "our DFT code", "energy_above_hull_meV_per_atom": 69, "magnetic_order": "none"}, "notes_on_the_results": {"notes": ["Within 1.5 eV of the Fermi level the density of states, per eV and atom and averaged over about 0.1 eV, is highest (2.63) at −1.45 eV. It stays above half of that from −2.33 to −1.23 eV, which reaches beyond those 1.5 eV. Within 1.5 eV of the Fermi level it is lowest (0.17) at +0.10 eV."]}, "run_times": {"this_property": ["Our DFT code, r²SCAN single point with density of states, 2 runs (5 atoms, 490 k-points, 2,592-point k-mesh for the density of states): 35 to 36 s each on 4 vCPUs (Intel Xeon).", "Of these, the runs added for the analysis of the shells (methods run: r²SCAN) used 2.4 vCPU-minutes.", "Of these, the runs added for the analysis of the Fermi level (methods run: r²SCAN) used 2.3 vCPU-minutes.", "A calculation may also rest on runs that weren't added for it."]}}